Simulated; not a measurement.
{"formula": "Cu2P7", "space_group": "C2/m", "property": "effective masses", "method": {"name": "r²SCAN without spin–orbit coupling or phonons, as the bare bands' conductivity masses, averaged over each edge's carriers at 300 K", "program": "The DFT code and BoltzTraP2 26.3.1", "known_error": "In our tests against HSE06 with spin–orbit coupling, r²SCAN's mean masses were 8% off for the electrons of 12 semiconductors and 13% off for the holes of nine, which were mostly too light."}, "notes": ["A carrier's mass is the harmonic mean over directions.", "The distance to the next band is the least at one k-point, among the states within 0.1 eV of the edge."], "values": {"electron_mass_mₑ": 0.91, "electron_masses_by_direction_mₑ": {"at 31° from the normal to the ab plane": 0.55, "at 31° from a": 1.2, "along b": 1.5}, "electron_density_of_states_mass_mₑ": 1.1, "effective_density_of_conduction_states_at_300_K_per_cm3": 2.8e+19, "conduction_bottom_at": "Γ", "distance_to_the_next_conduction_band_eV": 0.16, "hole_mass_mₑ": 0.58, "hole_masses_by_direction_mₑ": {"at 21° from c": 0.41, "at 21° from the normal to the bc plane": 0.72, "along b": 0.78}, "hole_density_of_states_mass_mₑ": 0.57, "effective_density_of_valence_states_at_300_K_per_cm3": 1.1e+19, "valence_top_at": "Γ", "distance_to_the_next_valence_band_eV": 0.16}, "structure": {"cell": {"a": 12.646, "b": 7.243, "c": 14.646, "beta": 107.51}, "sites": [["Cu", "4i", 0.0337, 0, 0.3557], ["Cu", "4i", 0.1562, 0, 0.9669], ["Cu", "4i", 0.2813, 0, 0.5732], ["Cu", "4i", 0.3809, 0, 0.2061], ["P", "4i", 0.1042, 0, 0.796], ["P", "4i", 0.2233, 0, 0.4074], ["P", "4i", 0.3462, 0, 0.0442], ["P", "4i", 0.472, 0, 0.6445], ["P", "8j", 0.0192, 0.2538, 0.5781], ["P", "8j", 0.0924, 0.2646, 0.0181], ["P", "8j", 0.1195, 0.3425, 0.1692], ["P", "8j", 0.2017, 0.2422, 0.6225], ["P", "8j", 0.2053, 0.2346, 0.7758]], "relaxed_in": "r²SCAN", "starting_structure": "a calculated one from the Materials Project"}, "ground_state": {"method": "r²SCAN", "program": "dft", "energy_above_hull_meV_per_atom": 0, "magnetic_order": "none"}, "notes_on_the_results": {"notes": ["The remaining notes are on the crystal's structure and ground state.", "At its size, the gap in r²SCAN is typically 20 to 40% too narrow, by our tests, and can be under half the real one."]}, "run_times": {"this_property": ["r²SCAN single point with band energies, 5 runs (36 atoms, 50 k-points): from 22 s (bands at 31 k-points) to 59 s (bands at 320 k-points) on 16 vCPUs (AMD EPYC), summing to 3.8 min.", "BoltzTraP2, band interpolation and Boltzmann transport (36 atoms, 10 bands, 445 irreducible k-points): 4 s on 4 vCPUs (Intel Xeon).", "Together these used 61 vCPU-minutes."]}}